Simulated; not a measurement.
{"formula": "Hf2ON2", "space_group": "P1", "property": "point defect", "of": {"defect": "S on N's site", "site": ["N", "1a", 0.5003, 0.2602, 0.0321]}, "method": {"name": "r²SCAN supercell at one k-point, searched from several starting structures in PBEsol, relaxed in VASP, given its energies by single points in our DFT code, corrected for its size, and set against HSE06's band edges", "program": "VASP 6.6.1 for the supercells' structures, with our DFT code for their energies, our DFT code for the band edges and the permittivity, and pydefect 0.10.1 for the correction", "known_error": "Twenty donors' levels were 0.15 eV from measured ones on average, but the seven deeper than 0.1 eV were 0.4 off and the worst 1.4; formation energies were 0.5 eV off for Schottky and Frenkel pairs, nearly all in halides, and a like calculation of neutral oxygen vacancies was 0.8 eV off. All those tests but the oxygen vacancies' had VASP's energies for the supercells, and not our DFT code's. The cells weren't relaxed again in our DFT code, which would usually change the energies only slightly."}, "notes": ["Charges from +1 to −1 were calculated, in a supercell of 80 atoms whose images lie 10.0 Å apart. There, at one mean-value k-point, away from Γ, VASP relaxed 13 defect structures with PBEsol, and then, with r²SCAN, the best at each charge that the defect held. A relaxation stops, often at its first step in the second functional, once it is predicted to gain under 4 meV more in the first or 8 meV in the second, and that gain is counted. One that runs out of steps may have up to 50 meV left. The size correction (after Kumagai and Oba) uses a static permittivity of 24 to 26 by axis. Of three sites it is on the one that is lowest at a charge of +1, by 0.24 and 0.51 eV in PBEsol. Its other charges were started only there, and on another site its levels may differ. Of the 16 sites that N has, only three were calculated.", "N₂ and O₂ are taken as no richer than at 1000 K and 1 bar, and all else is at 0 K.", "The remaining notes are on the crystal's structure and ground state.", "The gap in r²SCAN is typically 20 to 30% too narrow, by our tests."], "caution": "Some of these results are doubtful; see the notes after them.", "structure": {"cell": {"a": 8.684, "b": 8.703, "c": 8.708, "alpha": 109.33, "beta": 109.51, "gamma": 109.39}, "sites": [["Hf", "1a", 0, 0, 0], ["Hf", "1a", 0.0101, 0.5, 0.5016], ["Hf", "1a", 0.036, 0.2511, 0.7815], ["Hf", "1a", 0.2265, 0.4716, 0.2614], ["Hf", "1a", 0.2621, 0.2144, 0.4668], ["Hf", "1a", 0.2725, 0.7152, 0.9689], ["Hf", "1a", 0.3003, 0.0375, 0.7523], ["Hf", "1a", 0.4831, 0.7432, 0.7117], ["Hf", "1a", 0.5101, 0.001, 0.4894], ["Hf", "1a", 0.5303, 0.5073, 0.0077], ["Hf", "1a", 0.5488, 0.2533, 0.2856], ["Hf", "1a", 0.7275, 0.9585, 0.2493], ["Hf", "1a", 0.7551, 0.7825, 0.5299], ["Hf", "1a", 0.7696, 0.2968, 0.0369], ["Hf", "1a", 0.7929, 0.5306, 0.7409], ["Hf", "1a", 0.9803, 0.7546, 0.2206], ["O", "1a", 0.0552, 0.9895, 0.766], ["O", "1a", 0.0639, 0.7807, 0.0134], ["O", "1a", 0.2375, 0.7772, 0.7392], ["O", "1a", 0.2675, 0.2704, 0.7287], ["O", "1a", 0.2849, 0.238, 0.2262], ["O", "1a", 0.2885, 0.5127, 0.0482], ["O", "1a", 0.5558, 0.0291, 0.7769], ["O", "1a", 0.7884, 0.2304, 0.2672], ["N", "1a", 0.0089, 0.4627, 0.7349], ["N", "1a", 0.024, 0.5448, 0.2754], ["N", "1a", 0.2409, 0.9575, 0.475], ["N", "1a", 0.2532, 0.4657, 0.5156], ["N", "1a", 0.4645, 0.9669, 0.2257], ["N", "1a", 0.4765, 0.727, 0.45], ["N", "1a", 0.5003, 0.2602, 0.0321], ["N", "1a", 0.5177, 0.7343, 0.9622], ["N", "1a", 0.5436, 0.2743, 0.5446], ["N", "1a", 0.7433, 0.4907, 0.9544], ["N", "1a", 0.7447, 0.7663, 0.7746], ["N", "1a", 0.7518, 0.7271, 0.2706], ["N", "1a", 0.7752, 0.5336, 0.4843], ["N", "1a", 0.7886, 0.047, 0.5361], ["N", "1a", 0.9653, 0.2254, 0.984], ["N", "1a", 0.9786, 0.0157, 0.2351]], "relaxed_in": "r²SCAN", "starting_structure": "a calculated one from the Materials Project"}, "values": {"host_band_gap_eV": 3.16, "stable_charges": [1, -1], "transition_levels": [{"charges": "+1/-1", "above_valence_band_eV": 2.9, "below_conduction_band_eV": 0.26}], "formation_energy_with_fermi_level_at_valence_band_top_eV": {"+1": 0.27, "-1": 6.07}, "formation_energy_with_fermi_level_in_mid_gap_eV": 1.85, "growth_for_these_energies": {"favours_the_defect": "most", "chemical_potentials_from_elements_at_0_K_eV": {"S": -2.24, "N": -1.5}, "in_equilibrium_with": ["solid Hf₃N₄ from the Materials Project", "solid Hf₇N₈ from OQMD", "solid Hf₂N₂S (structure by analogy)"]}}, "ground_state": {"method": "r²SCAN", "program": "our DFT code", "energy_above_hull_meV_per_atom": 6, "magnetic_order": "none"}, "notes_on_the_results": {"notes": ["Aligned by the mean electrostatic potential, HSE06's valence-band top lies 0.46 eV below r²SCAN's, and its conduction-band bottom 0.25 eV above r²SCAN's, whose gap is 2.45 eV with the supercell's settings. These values leave out spin–orbit coupling, which hardly changes the ground state's gap. Unless it is said below, a deep level stays put while those edges move, so its depth changes by that edge's shift.", "The formation energies and levels are from single points in our DFT code with r²SCAN, at the same k-point, on the structures that VASP relaxed: the perfect cell's and the defect's at charges of +1 and −1. The elements' energies are our DFT code's too, as the chemical potentials are. The structures, the spins and the orbitals that decide which states count are VASP's. So are r²SCAN's own gap and band edges above.", "The level (+1/−1) takes more than one electron at once (negative U), and there the charge 0 lies 0.24 eV higher by a hydrogen-like estimate.", "At a charge of +1, it has 4 Hf at 2.38 to 2.59 Å and 2 O at 2.74 to 2.81 Å, where N had 4 Hf at 2.13 to 2.24 Å and 2 O at 2.79 to 2.91 Å, and lies 0.3 Å off the site. At a charge of −1, it has 4 Hf at 2.40 to 2.56 Å and 3 O at 2.79 to 2.89 Å, where N had 4 Hf at 2.13 to 2.24 Å and 3 O at 2.76 to 2.91 Å, and lies 0.3 Å off the site.", "These energies put the crystal 3 meV per atom above its competing phases of other formulas, which is within the functional's error, so it is taken as level with them, which narrows the chemical potentials' range or fixes them.", "Only the nearest neighbours are listed, so longer bonds may be left out. HSE06 often makes so wide a gap too narrow, by a few tenths of an eV or, in the widest, by over 2 eV, so levels may lie further from one edge or both than is given, and one just inside the true gap may be missed. The edges' error also passes into the formation energies of charged states, and of those with a shallow or localised carrier.", "The remaining notes are on the crystal's structure and ground state.", "The crystal lies 6 meV per atom above another structure of this formula, one from the Materials Project in space group P1 too but with its atoms arranged differently."]}, "run_times": {"this_property": ["Our DFT code, r²SCAN single point (40 atoms, 3×3×3 k-mesh): 17 s on 16 vCPUs (AMD EPYC).", "Our DFT code, HSE06 single point with band energies (40 atoms, 3×3×3 k-mesh, bands at 3 k-points): 11 min on 32 vCPUs (Intel Xeon).", "Our DFT code, r²SCAN single point with band energies (40 atoms, 48 k-points, bands at 4 k-points): 1.7 min on 16 vCPUs (Intel Xeon).", "Our DFT code, r²SCAN DFPT Γ-point phonons, permittivity and Born charges with their ground state (40 atoms, 3×3×3 k-mesh, further k-points of its own for the field's response): 9.5 min on 16 vCPUs (AMD EPYC).", "pydefect, finite-size charge corrections, 15 runs: 2 to 3 s each on 4 vCPUs (AMD EPYC), summing to 34 s.", "Our DFT code, r²SCAN single point, 3 runs (80 atoms, 1 k-point): from 40 s to 2.3 min (both of those: charged cell) on 4 vCPUs (Intel Xeon), summing to 4.8 min.", "Its runs, timed or not, include those on the perfect crystal, and any on an element, but not those behind its hull of competing phases."]}}